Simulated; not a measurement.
{"formula": "Ba2UCu2As4", "space_group": "C2/m", "property": "magnetic ground state among collinear orders", "method": {"name": "r²SCAN+rVV10", "program": "dft", "known_error": "On compounds of Ce, Yb and the actinides in our tests, it told rightly whether a magnet has a net moment or is an antiferromagnet in 29 of 41, and gave moments to 30 of 43 that have no magnetic order. Its competing phases and elements may have used any of our builds. Put on one zero, their energies agreed within 0.13 meV per atom in nine of ten, but about one magnetic run in fifty ended in another state."}, "notes": ["The moments are spins alone, and a site's is that within a sphere whose radius is about 0.4 of its atom's shortest bond.", "A label such as As1 counts that element's sites, in the structure's order.", "The values with spin–orbit coupling rest on a further run, with no atom moved and the spins started along c. All the others leave it out. A small change in an actinide's spin doesn't show that the coupling matters little.", "A partly filled 5f shell has several states in r²SCAN, and a calculation can end in one that is up to 0.1 eV per atom above the lowest, with another gap and another ranking of the magnetic orders. In our tests, r²SCAN's volumes for metals with moments on uranium ran from 4% too small to 7% too large.", "The moments on uranium are the spins alone, without the orbital moment, which opposes the spin and is usually as large or larger. The real moments on uranium, and their order, may be quite different, and in many such metals they vanish.", "The fillings of the 5f orbitals in these states weren't compared, so some of the difference between them may not be a coupling of the spins.", "DFT can miss strong correlation in the 5f bands of uranium, so the real states at the Fermi level may be quite different.", "r²SCAN+rVV10 can give a metal moments that are too large, or that the real one lacks, and can choose the wrong order."], "caution": "Some of these results are doubtful; see the notes after them.", "structure": {"cell": {"a": 15.205, "b": 4.13, "c": 7.537, "beta": 109.76}, "sites": [["Ba", "4i", 0.1372, 0, 0.5797], ["U", "2a", 0, 0, 0], ["Cu", "4i", 0.3203, 0, 0.0178], ["As", "4i", 0.1988, 0, 0.1694], ["As", "4i", 0.4832, 0, 0.2425]], "relaxed_in": "r²SCAN+rVV10", "starting_structure": "a calculated one from the Alexandria database"}, "values": {"magnetic_order": "antiferromagnetic", "kind_of_order_is_decided_in_this_method": true, "net_moment_μB_per_formula_unit": 0.0, "site_moments_μB": {"U": [1.71, -1.71], "As1": [0.03, -0.03]}, "with_spin_orbit": {"sizes_of_spin_moments_μB": {"U": 1.51}}, "without_it_on_the_same_k_points": {"sizes_of_spin_moments_μB": {"U": 1.71}}, "list_of_orders_from_another_structure_or_filling": [{"order": "the ground state's order (spins opposed in all of the U–U pairs at 4.11 Å, all at 7.60 Å and half at 7.84 Å)", "energy_meV_per_magnetic_atom": -174}, {"order": "spins opposed in all of the U–U pairs at 4.11 Å, none at 7.60 Å and half at 7.84 Å", "energy_meV_per_magnetic_atom": -171}, {"order": "spins opposed in all of the U–U pairs at 4.11 Å, half at 7.60 Å and half at 7.84 Å", "energy_meV_per_magnetic_atom": -170}, {"order": "spins opposed in none of the U–U pairs at 4.11 Å, none at 7.60 Å and all at 7.84 Å (1.3 μB on U)", "energy_meV_per_magnetic_atom": -22}, {"order": "parallel spins", "energy_meV_per_magnetic_atom": 0}]}, "ground_state": {"method": "r²SCAN+rVV10", "program": "dft", "energy_above_hull_meV_per_atom": 2}, "notes_on_the_results": {"notes": ["By their coarse meshes of k-points, the list's energies can be several meV off.", "Spins are opposed in all of the U–U pairs at 4.13 Å. The spins form alternating (1 1 −1) layers, 3.6 Å apart.", "This is the lowest state found from eight collinear starts. The list's distances and energies, per U, are from rougher runs with fewer k-points, on the structure to which parallel spins first relaxed. With the two compared states relaxed and with the full k-points, this state lies 32 meV per U below parallel spins. The list leaves out further states, from −19.8 up.", "Parallel spins gain 121 meV per U in another structure, to which an opposed order led, and the comparison allows for that. Much of that gain may come from another filling of the f orbitals, and not from the atoms' moves.", "The list is from before parallel spins gained 121 meV per U, so its differences hold much of that gain, and aren't couplings of the spins."]}}